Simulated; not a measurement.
{"formula": "RbCuPaTe4", "space_group": "P2_1/m", "property": "band gap", "method": {"name": "HSE06, without phonons or spin–orbit coupling, but for the values that name the coupling", "program": "dft", "known_error": "In our tests HSE06 closed several narrow gaps, of up to 0.3 eV, and an optical one of 0.75 eV. A zero can also be false where the real crystal has a lower symmetry."}, "notes": ["The calculation keeps the crystal's symmetry, so it could miss a gap that needs orbitals or charges to order, or atoms to pair.", "The remaining notes are on the crystal's structure and ground state.", "Few compounds of Pa have been made, so a missing competing phase is likelier than usual.", "DFT can miss strong correlation in the 5f bands of protactinium, so the real states at the Fermi level may be quite different."], "values": {"band_gap_eV": 0.0, "band_gap_with_spin_orbit_eV": 0.0}, "structure": {"cell": {"a": 7.382, "b": 6.33, "c": 9.988, "beta": 108.88}, "sites": [["Rb", "2e", 0.2143, 0.25, 0.049], ["Cu", "2e", 0.7285, 0.25, 0.6672], ["Pa", "2e", 0.274, 0.25, 0.5616], ["Te", "2e", 0.5591, 0.25, 0.8493], ["Te", "2e", 0.565, 0.25, 0.4032], ["Te", "4f", 0.0163, 0.5064, 0.701]], "relaxed_in": "r²SCAN+rVV10", "starting_structure": "a calculated one from the Alexandria database"}, "ground_state": {"method": "r²SCAN+rVV10", "program": "dft", "energy_above_hull_meV_per_atom": 9, "band_gap_eV": 0.0, "band_gap_with_spin_orbit_eV": 0.0, "magnetic_order": "none"}, "notes_on_the_results": {"notes": ["When HSE06 is made self-consistent with spin–orbit coupling, there is still no gap.", "The remaining notes are on the crystal's structure and ground state.", "Spin–orbit coupling takes the ground state's density of states at the Fermi level from 0.16 to 0.25 per eV per atom."]}, "run_times": {"this_property": ["HSE06 single point with band energies (14 atoms, 36 k-points, bands at 7 k-points): 4.5 min on 32 vCPUs (Intel Xeon).", "HSE06 single point (14 atoms, 36 k-points): 3.1 min on 32 vCPUs (Intel Xeon).", "r²SCAN+SOC single point with band energies (14 atoms, 72 k-points, with a search for the band edges over many further k-points): 53 s on 16 vCPUs (Intel Xeon).", "HSE06+SOC single point with band energies (14 atoms, 36 k-points, bands at 1 k-point): 2.3 h on 16 vCPUs (Intel Xeon).", "r²SCAN single point (14 atoms, 24 k-points): 23 s on 4 vCPUs (Intel Xeon).", "r²SCAN single point (14 atoms, 210 k-points): 21 s on 16 vCPUs (Intel Xeon).", "r²SCAN single point with band energies (14 atoms, 96 k-points, bands at 180 k-points): 30 s on 16 vCPUs (Intel Xeon).", "Together these used 41 vCPU-hours."]}}